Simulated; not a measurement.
{"formula": "Ti5AgAl4", "space_group": "P4/mmm", "property": "Bader charges", "method": {"name": "r²SCAN, with Bader's analysis of the density", "program": "our DFT code", "known_error": "In our tests on over 100 crystals, our DFT code's and VASP's mean charges of an element differed by 0.01 e in the median, and by about 0.3 e at most, in perchlorates, where our DFT code's match a calculation with all the electrons."}, "notes": ["Sites are numbered by element in the order of the structure's list, and are given only where an element's atoms differ by 0.05 e or more.", "A Bader charge is not an oxidation state: in a salt it's usually smaller, and in an alloy it also counts how the atoms share the space.", "Our own script averages the atoms' charges, and gives any maximum of the density on a bond between two like atoms of a non-metal or metalloid to those atoms.", "Electrons between the atoms, as in an electride, count as an atom's unless the density has a maximum there.", "The remaining notes are on the crystal's structure and ground state.", "r²SCAN can give a metal moments that are too large, or that the real one lacks, and can choose the wrong order."], "caution": "The crystal's structure or ground state is in some doubt; see the notes after the results.", "values": {"mean_charges_e": {"Ti": 0.83, "Ag": -0.99, "Al": -0.79}, "charges_of_unlike_sites_e": {"Ti1": 0.78, "Ti2": 0.76, "Ti3": 0.92, "Al1": -0.77, "Al2": -0.81}, "mean_basin_volumes_Å3": {"Ti": 12.9, "Ag": 21.0, "Al": 19.3}}, "structure": {"cell": {"a": 2.819, "c": 20.457}, "sites": [["Ti", "1a", 0, 0, 0], ["Ti", "2g", 0, 0, 0.1989], ["Ti", "2g", 0, 0, 0.3957], ["Ag", "1d", 0.5, 0.5, 0.5], ["Al", "2h", 0.5, 0.5, 0.0997], ["Al", "2h", 0.5, 0.5, 0.2979]], "relaxed_in": "r²SCAN", "starting_structure": "a calculated one from the Alexandria database"}, "ground_state": {"method": "r²SCAN", "program": "our DFT code", "energy_above_hull_meV_per_atom": 18, "magnetic_order": "antiferromagnetic"}, "notes_on_the_results": {"notes": ["The remaining notes are on the crystal's structure and ground state.", "In its magnetic order, a distortion shifts atoms by up to 0.02 Å, which is averaged out in the structure that is given."]}, "run_times": {"this_property": ["Our DFT code, r²SCAN single point with Bader charges (40 atoms, 256 k-points, spin-polarised): 2.9 min on 16 vCPUs (AMD EPYC)."]}}